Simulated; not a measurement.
{"formula": "Ba2PdP2", "space_group": "C2/m", "property": "electric field gradients and quadrupole couplings", "method": {"name": "r²SCAN+rVV10", "program": "dft", "known_error": "In our tests on 74 crystals, 83 quadrupole couplings of various elements lay typically 10% from the measured ones, and within 25% four times in five, though small ones can be far off."}, "notes": ["The gradients are for atoms at rest. Vzz is the tensor's principal value of largest size. A coupling is the size of eQVzz/h, for the isotope's tabulated quadrupole moment Q (Stone, IAEA, INDC(NDS)-0833, 2021). A site's number counts its element's sites in the structure's order."], "caution": "Some of these results are doubtful; see the notes after them.", "structure": {"cell": {"a": 11.837, "b": 4.18, "c": 11.245, "beta": 107.97}, "sites": [["Ba", "4i", 0.0871, 0, 0.4036], ["Ba", "4i", 0.2974, 0, 0.8585], ["Pd", "4i", 0.4317, 0, 0.1746], ["P", "4i", 0.0331, 0, 0.9165], ["P", "4i", 0.3511, 0, 0.3497]], "relaxed_in": "r²SCAN+rVV10", "starting_structure": "a calculated one from the Alexandria database"}, "values": {"sites": {"Ba1": {"Vzz_1e21_V_per_m2": -10.6, "asymmetry": 0.08, "Vzz_axis": "at 67° to its shortest bond (to P)", "isotope": "137Ba", "quadrupole_coupling_size_MHz": 60.7, "highest_NQR_line_MHz": 30.4}, "Ba2": {"Vzz_1e21_V_per_m2": -10.4, "asymmetry": 0.62, "Vzz_axis": "at 47° to its shortest bond (to P)", "isotope": "137Ba", "quadrupole_coupling_size_MHz": 59.4, "highest_NQR_line_MHz": 31.6}, "Pd": {"Vzz_1e21_V_per_m2": null}, "P1": {"Vzz_1e21_V_per_m2": 5.96, "asymmetry": 0.8}, "P2": {"Vzz_1e21_V_per_m2": -2.85, "asymmetry": 0.48}}}, "ground_state": {"method": "r²SCAN+rVV10", "program": "dft", "energy_above_hull_meV_per_atom": 58, "magnetic_order": "none"}, "notes_on_the_results": {"notes": ["In 10²¹ V/m², Vzz comes out as +13.6 (asymmetry 0.84) at Pd. That isn't given as a value, since it's what is left of large parts that cancel, on which our codes have disagreed.", "At P1 and P2, a coarser mesh of k-points may change the gradient by up to a quarter, or by 0.04 × 10²¹ V/m² where it is small.", "Where the asymmetry is near 1, Vzz's sign and axis say little."]}, "run_times": {"this_property": ["r²SCAN+rVV10 single point with electric field gradients, 2 runs (10 atoms): 14 s (800 k-points) and 42 s (1,600 k-points) on 16 vCPUs."]}}